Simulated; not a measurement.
{"formula": "Sr4Ta2O9", "space_group": "P6_3/m", "property": "band gap", "method": {"name": "HSE06, without phonons or spin–orbit coupling, but for the values that name the coupling", "program": "dft"}, "notes": ["The change that spin–orbit coupling makes to the gap is from HSE06 made self-consistent with it."], "structure": {"cell": {"a": 5.886, "c": 15.69}, "sites": [["Sr", "2a", 0, 0, 0.25], ["Sr", "2b", 0, 0, 0], ["Sr", "4f", "1/3", "2/3", 0.1374], ["Ta", "4f", "1/3", "2/3", 0.6548], ["O", "6h", 0.4496, 0.04, 0.25], ["O", "12i", 0.0823, 0.3505, 0.6029]], "relaxed_in": "r²SCAN", "starting_structure": "a calculated one from the Materials Project"}, "values": {"band_gap_eV": 5.9, "gap_type": "indirect", "valence_top_at": "M", "conduction_bottom_at": "Γ", "least_direct_gap_eV": 5.99, "least_direct_gap_at": "Γ", "band_gap_with_spin_orbit_eV": 5.89, "least_direct_gap_with_spin_orbit_eV": 5.97}, "measured": ["Measured on Sr4Ta2O9 (cubic): band gap 4.81 eV (powder)."], "ground_state": {"method": "r²SCAN", "program": "dft", "energy_above_hull_meV_per_atom": 7, "band_gap_eV": 4.88, "band_gap_with_spin_orbit_eV": 4.85, "magnetic_order": "none"}, "notes_on_the_results": {"notes": ["The remaining notes are on the crystal's structure and ground state.", "The crystal's relaxation began in space group P-1 with 30 atoms in the primitive cell, and ended within 0.03 Å of the higher symmetry of space group P6_3/m.", "The crystal lies 7 meV per atom above another structure of this formula, one from Alexandria in space group P2_1/c."], "on_the_method": {"known_error": "In our tests on 35 oxides of early transition metals to which it gave over 4 eV, HSE06's gap was always wider than the measured one, mostly an edge of absorption, by 1.0 eV on average."}}, "run_times": {"this_property": ["HSE06 single point with band energies, 2 runs (30 atoms): 19 s (9 k-points, bands at 1 k-point) and 54 s (16 k-points, bands at 5 k-points) on 16 vCPUs (AMD EPYC).", "HSE06+SOC single point with band energies (30 atoms, 9 k-points, bands at 1 k-point): 94 s on 32 vCPUs (AMD EPYC).", "Together these used 70 vCPU-minutes."]}}